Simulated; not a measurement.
{"formula": "YFeCo3B", "space_group": "P6/mmm", "property": "relaxed structure and formation energy", "method": {"name": "r²SCAN", "program": "dft", "known_error": "On magnetic metals in our tests, it missed measured formation enthalpies by 0.08 eV per atom and volumes by 2% on average."}, "notes": ["A learned potential took the relaxation's first steps, and DFT finished it. No distortion of lower symmetry was looked for, except any that an order of spins or orbitals brings, so the crystal may be unstable against one.", "The hull is built from a list of measured and predicted phases of these elements, in the same method. Most of those were relaxed by a learned potential and then loosely by DFT, which in a few left the potential's cell as it was.", "In our tests the cohesive energies of 22 transition metals missed by 0.4 eV per atom on average, and a compound carries its elements' errors in proportion.", "The states at the Fermi level are averaged over about 0.1 eV.", "A label such as Y1 counts that element's sites, in the structure's order.", "Our list of phases has no other structure of this formula, so none was compared.", "r²SCAN puts the magnetic metals Cr, Fe and Co too low in energy beside many of their compounds, so one that has been made can seem unstable, most of all where that element is among its competing phases. In our tests, the formation energies of CoSb, Co₂P, Zr₂Co, HfCo₂, FeGe, FeSi and Cr₃Si lay about 0.1 to 0.2 eV per atom above measured ones, but those of Pt's alloys with Cr or Fe (CrPt₃, FePt, FePt₃ and Fe₃Pt) lay about as far below.", "r²SCAN can give a metal moments that are too large, or that the real one lacks, and can choose the wrong order."], "structure": {"cell": {"a": 5.062, "c": 6.803}, "sites": [["Y", "1a", 0, 0, 0], ["Y", "1b", 0, 0, 0.5], ["Fe", "2c", "1/3", "2/3", 0], ["Co", "6i", 0.5, 0, 0.287], ["B", "2d", "1/3", "2/3", 0.5]], "relaxed_in": "r²SCAN", "before_relaxation": {"source": "a calculated one from the Materials Project", "space_group": "P6/mmm", "cell": {"a": 5.035, "c": 6.825}, "sites": [["Y", "1a", 0, 0, 0], ["Y", "1b", 0, 0, 0.5], ["Fe", "2c", "1/3", "2/3", 0], ["Co", "6i", 0.5, 0, 0.286], ["B", "2d", "1/3", "2/3", 0.5]]}}, "values": {"formation_energy_eV_per_atom": -0.254, "energy_above_hull_meV_per_atom": 74, "cohesive_energy_eV_per_atom": 5.11, "band_gap_eV": 0.0, "states_at_fermi_level_per_eV_per_atom": 0.69, "unenhanced_sommerfeld_coefficient_mJ_per_K2_per_mol_of_atoms": 1.62, "density_g_per_cm3": 7.31, "volume_Å3_per_atom": 12.58, "magnetic_order": "antiferromagnetic", "kind_of_order_is_decided_in_this_method": true, "net_moment_μB_per_formula_unit": 0.0, "dimensions_of_bonding": 3, "is_polar": false, "nearest_neighbours_Å": {"Co–B": 2.06, "Fe–Co": 2.44, "Y–Co": 2.92, "Y–Fe": 2.92}, "neighbours": {"Y1": "6 Fe at 2.92 Å, 12 Co at 3.20 Å and 2 Y at 3.40 Å", "Y2": "12 Co at 2.92 Å, 6 B at 2.92 Å and 2 Y at 3.40 Å", "Fe": "6 Co at 2.44 Å, 3 Y at 2.92 Å and 3 Fe at 2.92 Å", "Co": "2 B at 2.06 Å (90° apart), 2 Fe at 2.44 Å, 4 Co at 2.53 Å and 4 Y (2 at 2.92 and 2 at 3.20 Å) [1 more Co at 2.90 Å]", "B": "6 Co at 2.06 Å and 3 Y at 2.92 Å [BCo₆Y₃ tricapped trigonal prism]"}, "lowest_mixture_of_other_formulas": [{"formula": "FeCo", "space_group": "Pm-3m", "share_of_atoms": 0.333, "formation_energy_eV_per_atom": -0.219, "structure_is_from": "the Materials Project"}, {"formula": "YCo2B2", "space_group": "I4/mmm", "share_of_atoms": 0.312, "formation_energy_eV_per_atom": -0.526, "structure_is_from": "the Materials Project"}, {"formula": "Y3Co8", "space_group": "Im-3m", "share_of_atoms": 0.229, "formation_energy_eV_per_atom": -0.14, "structure_is_by_analogy": true}, {"formula": "YCoB", "space_group": "P4/nmm", "share_of_atoms": 0.125, "formation_energy_eV_per_atom": -0.463, "structure_is_from": "Alexandria"}], "energy_above_that_mixture_meV_per_atom": 74}, "measured": ["Measured: saturation moment per atom 0.717 μB."], "notes_on_the_results": {"notes": ["The formation energy is relative to hcp Y (ferromagnetic in r²SCAN, unlike the real metal; the moments lower it by about 40 meV per atom), ferromagnetic bcc Fe, ferromagnetic fcc Co (lower in r²SCAN than its usual form) and α-rhombohedral B.", "The relaxed crystal is itself among the listed phases, one from the Materials Project, and the Materials Project or the COD lists a sample in its space group."]}, "run_times": {"relaxation_and_ground_state": ["r²SCAN single point, 8 runs: from 7 s (12 atoms, 384 k-points, light settings) to 7.1 min (24 atoms, 192 k-points, spin-polarised, light settings) on 4 vCPUs, summing to 17 min.", "r²SCAN single point, 24 runs (spin-polarised): from 10 s (24 atoms, 192 k-points, light settings) to 6.8 min (12 atoms, 384 k-points, light settings) on 16 vCPUs, summing to 52 min.", "r²SCAN single point (48 atoms, 128 k-points, spin-polarised, light settings): 2.8 min on one H100 GPU.", "r²SCAN relaxation, 3 runs (spin-polarised): from 58 s (12 atoms, 384 k-points, 6 steps) to 1.9 min (24 atoms, 192 k-points, 6 steps) on 16 vCPUs, summing to 4.0 min.", "r²SCAN single point with band energies (24 atoms, 400 k-points, bands at 87 k-points, spin-polarised): 39 s on 16 vCPUs (AMD EPYC).", "Together these used 16 vCPU-hours and 2.8 min of an H100."]}}